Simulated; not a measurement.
{"formula": "C13H22SSi2", "space_group": "P-1", "property": "effective masses", "method": {"name": "r²SCAN+rVV10 without spin–orbit coupling or phonons, as the bare bands' conductivity masses, averaged over each edge's carriers at 300 K", "program": "The DFT code and BoltzTraP2 26.3.1"}, "notes": ["A carrier's mass is the harmonic mean over directions.", "The distance to the next band is the least at one k-point, among the states within 0.1 eV of the edge.", "A density-of-states mass gives the effective density of states at 300 K, and can lie under the conductivity mass where a band isn't parabolic.", "Values are capped at 50 mₑ. A heavier mass is only rough, and the interpolation's noise can make it far too light.", "Coordinates of k are in the reciprocal axes of the conventional cell.", "The remaining notes are on the crystal's structure and ground state.", "In a crystal of molecules, the gap in r²SCAN+rVV10 was typically 35 to 45% narrower than by G₀W₀ in our tests."], "caution": "The crystal's structure or ground state is in some doubt; see the notes after the results.", "values": {"electron_mass_mₑ": 3.9, "electron_masses_by_direction_mₑ": {"at 13° from the normal to the ab plane": 2.0, "at 9° from b": 5.2, "at 22° from the normal to the bc plane": 15}, "electron_density_of_states_mass_mₑ": 3.9, "effective_density_of_conduction_states_at_300_K_per_cm3": 1.9e+20, "conduction_bottom_at": "zone-boundary point k = (0, 0.5, 0)", "distance_to_the_next_conduction_band_eV": 0.22, "hole_mass_mₑ": 9.4, "hole_masses_by_direction_mₑ": {"at 6° from a": 4.7, "at 5° from c": 10, "at 5° from the normal to the ac plane": "over 50"}, "hole_density_of_states_mass_mₑ": 8.4, "effective_density_of_valence_states_at_300_K_per_cm3": 6.1e+20, "valence_top_at": "near k = (0.39, 0.36, −0.22)", "distance_to_the_next_valence_band_eV": 0.2}, "structure": {"cell": {"a": 7.26, "b": 9.185, "c": 11.915, "alpha": 91.41, "beta": 96.92, "gamma": 100.42}, "sites": [["Si", "2i", 0.0922, 0.121, 0.3371], ["Si", "2i", 0.3137, 0.7085, 0.0412], ["C", "2i", 0.1387, 0.8346, 0.0448], ["C", "2i", 0.1572, 0.9783, 0.6992], ["C", "2i", 0.1166, 0.2487, 0.4617], ["C", "2i", 0.1509, 0.3332, 0.5452], ["C", "2i", 0.1424, 0.3915, 0.7434], ["C", "2i", 0.1666, 0.2335, 0.2174], ["C", "2i", 0.1942, 0.4324, 0.6402], ["C", "2i", 0.1872, 0.4851, 0.8407], ["C", "2i", 0.2535, 0.9873, 0.376], ["C", "2i", 0.2291, 0.5681, 0.9254], ["C", "2i", 0.3493, 0.6214, 0.1797], ["C", "2i", 0.3299, 0.6216, 0.4764], ["C", "2i", 0.4552, 0.1879, 0.9922], ["H", "2i", 0.002, 0.2279, 0.9478], ["H", "2i", 0.1818, 0.9144, 0.1169], ["H", "2i", 0.1293, 0.8975, 0.9684], ["H", "2i", 0.1666, 0.049, 0.7757], ["H", "2i", 0.0699, 0.3094, 0.1944], ["H", "2i", 0.2164, 0.5694, 0.2078], ["H", "2i", 0.191, 0.6295, 0.4338], ["H", "2i", 0.2071, 0.049, 0.6327], ["H", "2i", 0.065, 0.2798, 0.7492], ["H", "2i", 0.2511, 0.8989, 0.7172], ["H", "2i", 0.1667, 0.1622, 0.1428], ["H", "2i", 0.2141, 0.927, 0.45], ["H", "2i", 0.2469, 0.9052, 0.3068], ["H", "2i", 0.4226, 0.7063, 0.2439], ["H", "2i", 0.4297, 0.723, 0.4666], ["H", "2i", 0.3086, 0.2984, 0.2389], ["H", "2i", 0.3531, 0.262, 0.9914], ["H", "2i", 0.3796, 0.5279, 0.4405], ["H", "2i", 0.4376, 0.5375, 0.1752], ["H", "2i", 0.4003, 0.0446, 0.3949], ["H", "2i", 0.3993, 0.0966, 0.9298], ["H", "2i", 0.4689, 0.1416, 0.0757], ["S", "2i", 0.3257, 0.6103, 0.6269]], "relaxed_in": "r²SCAN+rVV10", "starting_structure": "a measured one from the Crystallography Open Database"}, "ground_state": {"method": "r²SCAN+rVV10", "program": "dft", "energy_above_hull_meV_per_atom": 195, "magnetic_order": "none"}, "notes_on_the_results": {"notes": ["Holes, whose edge lies at a point near k = (0.39, 0.36, −0.22): 4.67 mₑ at 6° from a, 10.5 at 5° from c and 97 at 5° from the normal to the ac plane, with a harmonic mean of 9.39. Their density-of-states mass, with all bands and valleys, is 8.43 mₑ. At the edge's own wavevector, the next band lies 0.43 eV lower. Among the states within 0.1 eV of the edge, that vertical distance falls to about 0.20 eV.", "The remaining notes are on the crystal's structure and ground state.", "The crystal's relaxation moved far from the starting structure.", "Its volume ends 8% smaller than in the measured structure from which it began. The calculation leaves out thermal and zero-point expansion."], "on_the_method": {"known_error": "We have no test on crystals of molecules or on bands as narrow as its electrons' and holes', whose masses depend strongly on the functional, and whose real carriers often hop as small polarons."}}, "run_times": {"this_property": ["r²SCAN+rVV10 single point with band energies, 6 runs (76 atoms, 18 k-points): from 10 s (bands at 1 k-point) to 2.1 min (bands at 320 k-points) on 16 vCPUs, summing to 6.5 min.", "BoltzTraP2, band interpolation and Boltzmann transport (76 atoms, 4 bands, 500 irreducible k-points): 6 s on 4 vCPUs (Intel Xeon).", "Together these used 1.7 vCPU-hours."]}}